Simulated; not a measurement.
{"formula": "Ag7O8(NO3)", "space_group": "Fmm2", "property": "plasma frequency and Fermi velocity", "method": {"name": "r²SCAN", "program": "The DFT code and BoltzTraP2 26.3.1", "known_error": "In our tests on 28 metals, its plasma frequencies missed the measured ones by 13% in the median and were mostly too high, most of all in the magnets Fe and FeSn, at 1.7 and 2.6 times the measured."}, "notes": ["BoltzTraP2 interpolated the bands from 343 irreducible k-points. The sums over the Fermi surface are at 300 K, without spin–orbit coupling. The plasma frequency is Drude's, unscreened. All electrons are taken to have one mean free path λ, which isn't calculated. Correlations that make electrons heavier are left out."], "caution": "The crystal's structure or ground state is in some doubt; see the notes after the results.", "structure": {"cell": {"a": 9.628, "b": 9.976, "c": 10.059}, "sites": [["Ag", "4a", 0, 0, 0], ["Ag", "8b", 0.25, 0.25, 0.0017], ["Ag", "8c", 0, 0.2469, 0.7479], ["Ag", "8d", 0.2467, 0, 0.2533], ["N", "4a", 0, 0, 0.5207], ["O", "4a", 0, 0, 0.6455], ["O", "8c", 0, 0.1091, 0.4599], ["O", "16e", 0.1427, 0.139, 0.1399], ["O", "16e", 0.145, 0.1391, 0.8628]], "relaxed_in": "r²SCAN", "starting_structure": "a calculated one from the Materials Project"}, "values": {"plasma_frequency_eV": 2.24, "rms_fermi_velocity_1e5_m_per_s": 2.42, "resistivity_times_mean_free_path_1e-16_ohm_m2": 25.7, "lowest_plasma_frequency_eV": 2.03, "highest_plasma_frequency_eV": 2.34, "resistivity_times_mean_free_path_along_best_axis_1e-16_ohm_m2": 23.7, "resistivity_times_mean_free_path_along_worst_axis_1e-16_ohm_m2": 30.6}, "ground_state": {"method": "r²SCAN", "program": "dft", "energy_above_hull_meV_per_atom": 2, "magnetic_order": "none"}, "notes_on_the_results": {"notes": ["The plasma frequency is 2.34 eV along b, 2.33 along c and 2.03 along a, with a root mean square of 2.24. On their own k-mesh, these sums have 0.42 states per eV and atom at the Fermi level.", "The resistivity times λ is 23.7 × 10⁻¹⁶ Ω m² along b, 24.0 along c and 30.6 along a, with a harmonic mean of 25.7.", "The remaining notes are on the crystal's structure and ground state.", "Learned potentials relaxed some other structures of this formula and put them higher, and DFT didn't calculate them, so one may still be lower.", "By the formula's charges, there are holes on its Ag or its anions, which r²SCAN may spread too far. So the real crystal may have moments or a gap, as most other salts with such holes do in our calculations."]}, "run_times": {"this_property": ["r²SCAN single point with band energies, 5 runs (19 atoms, 6×6×6 k-mesh): from 17 s (bands at 64 k-points) to 55 s (bands at 320 k-points) on 16 vCPUs (AMD EPYC), summing to 3.1 min.", "BoltzTraP2, band interpolation and Boltzmann transport, 3 runs (19 atoms, 5 bands): from 3 s (64 irreducible k-points) to 4 s (343 irreducible k-points) on 4 vCPUs (AMD EPYC), summing to 11 s.", "Together these used 51 vCPU-minutes."]}}